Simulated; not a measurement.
{"material": "amorphous SiO₂/largely crystalline HfO₂ with an oxide layer of 75% Nd and 25% Mo", "family": "dipole layers between amorphous silica and largely crystalline hafnia", "design": {"dopant": "Nd", "codopant": "Mo", "share": 25}, "added_cations_1e14_per_cm2": {"Mo": 1.81, "Nd": 5.44}, "method": "Learned potentials made this structure. NEP89 quenched the two films, and PET-MAD relaxed them, and then, with every mass set to 25 u, melted the middle of the stack at 5000 K, held it at 3200 K for 4.5 ps, cooled it to 1400 K in 9 ps and then to 100 K, and relaxed it. r²SCAN in our DFT code at 500 eV (PAW, Γ point, dipole correction) then relaxed it for up to 12 steps, towards 0.12 eV/Å. Atoms tagged 0 stayed where the potentials put them, and those tagged 2 moved as one body. The undoped stacks' and crystalline oxides' values were calculated beforehand in our DFT code, with the same PAW files. A threshold shift is the vacuum step of a blank, which is the same stack with a layer of HfO₂, less this stack's. The learned potential is poor for open 4f shells, so it melted La in place of Nd, and only the DFT relaxation tells the two apart. There Nd is trivalent, with its 4f electrons held in the core, so their levels are left out of the gap.", "check_against_measurements": "This method missed its check: for six elements, differences between mean shifts were 0.32 V off, where 0.25 was allowed and predicting no change gives 0.44. That supports a large change's direction, and not its size. The other quantities are unchecked. No measured shift was compared for Mo. No measured shift was compared for Nd.", "limits": "There is no silicon channel, gate metal or fixed charge, and the layer was put at the interface by hand. The potentials have no explicit long-range electrostatics. PET-MAD's energies favour large dipoles more than r²SCAN's do, so it probably exaggerates differences between layers. The slab's free faces can set its gap. The melt's height is fixed by an assumed volume for each oxide, which the added thickness mostly repeats.", "note": "This is one small glass. Its step scatters from glass to glass by 0.6 to 1.2 V, depending on the layer, so only the mean of many is a prediction. A state's shares are as our DFT code divides it among the atoms, and another division would give other shares.", "caution": "Some of these results are doubtful; see the notes after them.", "zero_of_the_shifts": "The blank only adds HfO₂ to HfO₂, which should shift nothing, yet its vacuum step lies 0.26 ± 0.05 V from that of the stack with no layer, for an unknown cause. So the zero of these shifts is unsure by about that much, and those from the blank were mostly more negative than the measured ones.", "threshold_shift_of_all_cells_V": {"mean": -0.444, "standard_error": 0.076, "cells": 126, "mean_from_the_stack_with_no_layer": -0.181}, "r2SCAN": {"vacuum_step_hafnia_less_silica_eV": -1.208, "slab_gap_eV": 2.298, "highest_filled_state_shares": {"O": 0.95, "Si": 0.0, "Hf": 0.03, "Nd": 0.02, "Mo": 0.0}, "lowest_empty_state_shares": {"O": 0.39, "Si": 0.01, "Hf": 0.01, "Nd": 0.01, "Mo": 0.58}, "threshold_shift_V": -0.417, "largest_force_left_eV_per_angstrom": 0.097, "dopants": {"Mo": {"effective_coordination_number": 4.1, "oxygen_bond_angstrom": 1.808, "share_of_its_oxygens_on_Si": 0.33, "share_of_its_oxygens_on_Hf": 0.33}, "Nd": {"effective_coordination_number": 5.76, "oxygen_bond_angstrom": 2.401, "share_of_its_oxygens_on_Si": 0.35, "share_of_its_oxygens_on_Hf": 0.65}}, "Si_O_Si_bridges": 40, "oxygens_on_one_Si": 16, "O_O_bonds": 0}, "structure_from_the_learned_potentials": {"cell_angstrom": [10.5, 10.5, 30.0], "elements": "O Si O O O O O O O O O O O Si Si Si O O Si Si O O O O Si Si O Si Si O Si O Si O O O O Si O Si Si O O O Si O O O O O Si O O O O O O O Si O Si O Si O O Si Si Si Si O O O O Hf O O O Hf O O O Hf O O Hf O O Hf Hf O O Hf O O O O Hf O O O O Hf Hf O Hf O Hf Hf O Hf O O O Hf O O Hf O O Hf O O O Hf Hf O Hf O O O O Hf Hf O O Hf O O O O O Hf O O Nd O O O O Nd O Nd O O O Mo O Nd O Nd O Mo Nd O O O O", "tags": "10011000111011110011001000001110011011000111110101101001111000011100110012112122211122112221111112212122222121121222112122112111221221122111222111111111111111111111111", "positions_angstrom": [[7.687, 9.269, 12.261], [8.002, 7.991, 6.266], [7.133, 3.147, 7.637], [7.842, 6.524, 9.726], [2.717, 5.456, 11.253], [8.863, 3.274, 5.73], [6.727, 7.056, 5.88], [1.797, 2.548, 8.716], [9.027, 7.108, 12.713], [5.796, 5.162, 15.65], [3.35, 7.816, 10.084], [3.029, 1.208, 6.802], [10.332, 9.463, 12.319], [7.536, 10.349, 13.467], [10.108, 3.004, 12.066], [6.042, 1.475, 16.853], [7.755, 9.486, 5.605], [6.931, 1.698, 5.38], [7.135, 4.242, 15.982], [3.654, 10.167, 12.22], [6.109, 5.636, 8.012], [7.339, 0.576, 7.741], [0.283, 3.265, 10.615], [2.779, 5.827, 8.618], [5.842, 5.8, 6.425], [6.678, 1.872, 8.508], [9.803, 2.257, 8.185], [6.895, 0.259, 6.182], [4.488, 8.907, 9.688], [2.706, 4.1, 13.609], [2.922, 5.493, 12.875], [10.271, 7.116, 8.397], [10.006, 3.238, 6.867], [3.996, 1.069, 12.842], [6.052, 3.425, 12.43], [5.298, 10.439, 6.184], [5.108, 5.855, 10.302], [7.18, 2.51, 11.718], [10.113, 4.796, 7.312], [2.876, 5.554, 7.018], [8.895, 7.682, 9.056], [6.971, 2.072, 10.117], [8.562, 3.394, 11.797], [7.598, 1.27, 12.685], [9.077, 8.503, 11.921], [8.83, 9.851, 18.542], [8.03, 8.326, 7.851], [6.454, 2.717, 15.817], [1.516, 6.285, 6.433], [3.72, 8.906, 13.29], [0.597, 0.207, 11.64], [4.183, 9.732, 8.35], [6.116, 10.301, 14.203], [0.881, 2.665, 6.218], [4.234, 6.1, 6.295], [9.257, 8.575, 10.302], [7.688, 4.231, 17.483], [4.659, 9.853, 10.976], [3.472, 6.198, 10.046], [3.01, 3.944, 6.825], [10.464, 6.344, 6.974], [6.355, 4.455, 5.61], [4.367, 0.51, 7.388], [0.045, 3.818, 13.411], [0.27, 0.692, 10.1], [6.261, 6.529, 9.334], [2.219, 2.569, 7.136], [7.271, 3.165, 6.024], [0.389, 2.168, 9.414], [5.836, 8.088, 9.319], [9.401, 7.14, 5.968], [5.075, 1.674, 8.29], [7.554, 8.04, 16.896], [9.061, 10.176, 24.192], [7.264, 0.432, 16.712], [7.247, 7.008, 20.709], [5.561, 8.712, 22.798], [9.319, 6.163, 20.496], [2.061, 0.935, 22.612], [2.062, 3.46, 22.8], [7.312, 0.969, 24.567], [7.298, 8.371, 18.88], [2.206, 2.382, 18.937], [10.131, 8.633, 16.63], [7.31, 7.594, 23.088], [3.81, 6.22, 24.559], [5.563, 6.716, 18.558], [3.955, 3.384, 19.265], [2.062, 10.177, 24.193], [3.812, 9.028, 24.619], [9.059, 0.93, 22.609], [8.989, 0.612, 20.387], [7.36, 1.952, 20.905], [8.129, 4.837, 14.868], [7.478, 9.706, 20.551], [8.75, 4.374, 19.988], [7.38, 3.193, 19.269], [3.812, 0.97, 24.563], [2.062, 8.71, 22.801], [5.674, 9.443, 18.303], [5.562, 6.186, 22.607], [2.081, 6.638, 20.361], [3.811, 2.345, 23.092], [9.061, 3.455, 22.803], [5.561, 4.929, 24.188], [7.308, 3.78, 24.618], [3.81, 7.596, 23.09], [6.251, 9.098, 15.809], [7.31, 9.028, 24.615], [4.572, 6.042, 16.893], [3.783, 2.086, 20.95], [0.313, 3.777, 24.618], [8.899, 1.876, 18.742], [5.562, 10.178, 24.192], [9.063, 8.707, 22.8], [0.309, 6.218, 24.568], [9.384, 0.021, 16.623], [3.171, 10.257, 19.625], [9.065, 6.179, 22.607], [1.904, 1.027, 20.485], [2.056, 6.184, 22.609], [3.812, 3.779, 24.618], [0.646, 5.29, 19.854], [0.169, 8.778, 18.702], [0.311, 7.59, 23.093], [3.908, 7.483, 20.98], [5.356, 6.107, 20.468], [0.328, 10.124, 20.29], [0.312, 9.026, 24.62], [7.311, 6.221, 24.56], [1.873, 6.717, 13.427], [2.061, 4.928, 24.191], [7.31, 2.342, 23.093], [0.332, 7.528, 21.003], [5.723, 2.042, 18.388], [0.312, 2.342, 23.092], [5.561, 3.462, 22.798], [0.764, 0.048, 17.642], [9.198, 7.3, 18.888], [0.199, 2.141, 20.903], [5.564, 0.936, 22.611], [9.061, 4.927, 24.192], [0.309, 0.967, 24.564], [4.331, 6.198, 13.306], [4.429, 2.616, 14.216], [2.909, 6.345, 15.775], [6.854, 7.619, 14.514], [3.434, 5.104, 20.121], [1.948, 7.783, 18.7], [9.089, 7.212, 15.179], [9.96, 1.912, 15.717], [5.38, 0.166, 20.388], [5.777, 4.186, 20.015], [2.138, 10.278, 11.657], [0.12, 1.506, 12.529], [0.682, 3.022, 15.003], [0.724, 4.262, 16.22], [6.664, 5.887, 13.07], [4.675, 0.841, 16.283], [0.164, 3.445, 18.616], [3.943, 4.308, 17.51], [2.95, 7.734, 14.55], [3.104, 9.91, 17.395], [1.903, 8.884, 15.252], [2.102, 2.04, 15.174], [8.63, 9.955, 14.68], [4.45, 8.184, 15.99]]}, "structure_after_r2SCAN": {"cell_angstrom": [10.5, 10.5, 30.0], "elements": "O Si O O O O O O O O O O O Si Si Si O O Si Si O O O O Si Si O Si Si O Si O Si O O O O Si O Si Si O O O Si O O O O O Si O O O O O O O Si O Si O Si O O Si Si Si Si O O O O Hf O O O Hf O O O Hf O O Hf O O Hf Hf O O Hf O O O O Hf O O O O Hf Hf O Hf O Hf Hf O Hf O O O Hf O O Hf O O Hf O O O Hf Hf O Hf O O O O Hf Hf O O Hf O O O O O Hf O O Nd O O O O Nd O Nd O O O Mo O Nd O Nd O Mo Nd O O O O", "tags": "10011000111011110011001000001110011011000111110101101001111000011100110012112122211122112221111112212122222121121222112122112111221221122111222111111111111111111111111", "positions_angstrom": [[7.69, 9.664, 12.015], [8.002, 7.991, 6.266], [7.133, 3.147, 7.637], [7.832, 6.55, 9.738], [2.656, 5.518, 11.234], [8.863, 3.274, 5.73], [6.727, 7.056, 5.88], [1.797, 2.548, 8.716], [8.808, 7.399, 12.632], [5.716, 5.45, 15.211], [3.349, 7.852, 10.089], [3.029, 1.208, 6.802], [10.328, 9.608, 12.272], [7.512, 10.669, 13.278], [10.072, 3.218, 11.967], [6.026, 1.84, 16.563], [7.755, 9.486, 5.605], [6.931, 1.698, 5.38], [7.075, 4.607, 15.641], [3.679, 10.454, 12.134], [6.109, 5.636, 8.012], [7.339, 0.576, 7.741], [0.293, 3.388, 10.529], [2.779, 5.827, 8.618], [5.842, 5.8, 6.425], [6.678, 1.872, 8.508], [9.803, 2.257, 8.185], [6.895, 0.259, 6.182], [4.484, 8.943, 9.699], [2.603, 4.403, 13.678], [2.817, 5.757, 12.839], [10.271, 7.116, 8.397], [10.006, 3.238, 6.867], [4.077, 1.401, 12.588], [6.046, 3.747, 12.328], [5.298, 10.439, 6.184], [5.09, 5.889, 10.297], [7.164, 2.804, 11.63], [10.113, 4.796, 7.312], [2.876, 5.554, 7.018], [8.895, 7.682, 9.056], [6.939, 2.191, 10.095], [8.556, 3.672, 11.62], [7.634, 1.641, 12.65], [9.017, 8.758, 11.814], [8.808, 10.295, 18.27], [8.03, 8.326, 7.851], [6.431, 3.069, 15.51], [1.516, 6.285, 6.433], [3.742, 9.21, 13.216], [0.574, 0.391, 11.648], [4.183, 9.732, 8.35], [6.069, 10.611, 13.954], [0.881, 2.665, 6.218], [4.234, 6.1, 6.295], [9.267, 8.667, 10.22], [7.557, 4.711, 17.155], [4.638, 9.971, 10.912], [3.454, 6.233, 10.04], [3.01, 3.944, 6.825], [10.464, 6.344, 6.974], [6.355, 4.455, 5.61], [4.367, 0.51, 7.388], [0.063, 4.092, 13.242], [0.22, 0.777, 10.101], [6.252, 6.549, 9.326], [2.219, 2.569, 7.136], [7.271, 3.165, 6.024], [0.381, 2.228, 9.403], [5.838, 8.113, 9.355], [9.401, 7.14, 5.968], [5.075, 1.674, 8.29], [7.502, 8.523, 16.639], [8.998, 10.647, 23.796], [7.249, 0.817, 16.416], [7.178, 7.47, 20.348], [5.497, 9.183, 22.402], [9.277, 6.597, 20.117], [1.998, 1.406, 22.216], [1.998, 3.932, 22.404], [7.248, 1.44, 24.172], [7.245, 8.849, 18.609], [2.143, 2.866, 18.579], [10.089, 9.034, 16.379], [7.247, 8.065, 22.692], [3.746, 6.691, 24.164], [5.492, 7.125, 18.169], [3.898, 3.839, 18.895], [1.998, 10.648, 23.797], [3.749, 9.499, 24.224], [8.996, 1.401, 22.213], [8.937, 1.075, 20.027], [7.292, 2.415, 20.533], [8.102, 5.248, 14.588], [7.386, 10.198, 20.226], [8.714, 4.807, 19.629], [7.327, 3.658, 18.922], [3.748, 1.441, 24.167], [1.998, 9.181, 22.405], [5.607, 9.876, 17.985], [5.498, 6.657, 22.211], [2.037, 7.094, 19.975], [3.747, 2.816, 22.697], [8.997, 3.926, 22.408], [5.498, 5.4, 23.793], [7.244, 4.251, 24.222], [3.746, 8.067, 22.694], [6.111, 9.493, 15.6], [7.246, 9.499, 24.219], [4.558, 6.424, 16.502], [3.738, 2.554, 20.571], [0.249, 4.248, 24.222], [8.835, 2.332, 18.361], [5.498, 10.65, 23.796], [8.999, 9.178, 22.404], [0.245, 6.689, 24.172], [9.366, 0.414, 16.333], [3.163, 10.736, 19.281], [9.001, 6.65, 22.211], [1.854, 1.477, 20.091], [1.992, 6.655, 22.214], [3.748, 4.25, 24.222], [0.587, 5.768, 19.446], [0.124, 9.197, 18.426], [0.247, 8.061, 22.698], [3.848, 7.93, 20.596], [5.289, 6.559, 20.078], [0.273, 10.597, 19.999], [0.248, 9.498, 24.224], [7.247, 6.692, 24.164], [1.779, 7.02, 13.254], [1.997, 5.399, 23.795], [7.246, 2.813, 22.698], [0.276, 8.004, 20.59], [5.69, 2.427, 18.082], [0.248, 2.813, 22.696], [5.497, 3.933, 22.402], [0.761, 0.45, 17.392], [9.112, 7.735, 18.541], [0.142, 2.624, 20.504], [5.5, 1.407, 22.215], [8.998, 5.398, 23.796], [0.245, 1.438, 24.168], [4.226, 6.47, 13.195], [4.414, 2.915, 14.037], [2.759, 6.75, 15.66], [6.67, 7.956, 14.368], [3.371, 5.566, 19.701], [1.936, 8.277, 18.348], [8.893, 7.624, 15.017], [10.055, 2.236, 15.431], [5.344, 0.731, 19.977], [5.718, 4.637, 19.663], [2.127, 10.54, 11.671], [0.055, 1.714, 12.483], [0.851, 3.318, 14.793], [0.845, 4.504, 16.068], [6.558, 6.198, 12.925], [4.664, 1.198, 15.984], [0.104, 3.86, 18.324], [3.998, 4.67, 17.116], [2.804, 8.098, 14.389], [3.022, 10.292, 17.082], [1.779, 9.302, 15.024], [2.208, 2.234, 14.988], [8.601, 10.233, 14.452], [4.302, 8.574, 15.794]]}, "notes_on_the_results": {"known_limit": "Where our DFT code holds a lanthanide's 4f shell in the core, it uses pslibrary's PAW files with an added f projector. That projector was set by agreement with VASP, so a repeat in VASP isn't wholly independent. "}, "run_times": ["melt and quench of 2 cells with the learned potential PET-MAD, 64 runs (167 atoms): 3,159 to 6,174 s each on 4 vCPUs (AMD EPYC).", "r²SCAN relaxation in our DFT code, 128 runs (167 atoms): 173 to 892 s each on 16 vCPUs (AMD EPYC, Intel Xeon).", "HSE06 single point in our DFT code, 4 runs (167 atoms): 528 to 905 s each on 16 vCPUs (AMD EPYC)."]}